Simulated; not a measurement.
{"formula": "C12H12Br2CuN2O3", "space_group": "P-1", "property": "band gap", "method": {"name": "HSE06, without phonons or spin–orbit coupling", "program": "dft", "known_error": "In our tests on nine magnetic oxides of copper, HSE06's gap was always wider than the measured one, by 1.4 eV on average."}, "notes": ["Excitations within a partly filled d shell can absorb light far below this gap.", "Coordinates of k are in the reciprocal axes of the conventional cell.", "The remaining notes are on the crystal's structure and ground state.", "r²SCAN+rVV10 can choose the wrong magnetic order, or give one to a crystal that really has none."], "values": {"band_gap_eV": 3.78, "gap_type": "indirect", "valence_top_at": "zone-boundary point k = (0.5, −0.5, 0)", "conduction_bottom_at": "zone-boundary point k = (0, 0, 0.5)", "least_direct_gap_eV": 3.84, "least_direct_gap_at": "zone-boundary point k = (0, 0, 0.5)", "sizes_of_the_largest_moments_within_atomic_spheres_μB": {"Cu": 0.71}}, "structure": {"cell": {"a": 7.018, "b": 7.454, "c": 13.125, "alpha": 99.62, "beta": 103.35, "gamma": 99.46}, "sites": [["N", "2i", 0.1295, 0.043, 0.352], ["N", "2i", 0.1783, 0.962, 0.9391], ["H", "2i", 0.0441, 0.7662, 0.3586], ["H", "2i", 0.0659, 0.6893, 0.9409], ["H", "2i", 0.1193, 0.5697, 0.7529], ["H", "2i", 0.2091, 0.4889, 0.3833], ["H", "2i", 0.2116, 0.3915, 0.7639], ["H", "2i", 0.2119, 0.3769, 0.9554], ["H", "2i", 0.3759, 0.3889, 0.3205], ["H", "2i", 0.4023, 0.3963, 0.5527], ["H", "2i", 0.4003, 0.1414, 0.6524], ["H", "2i", 0.4483, 0.351, 0.939], ["H", "2i", 0.4615, 0.0348, 0.2352], ["H", "2i", 0.4934, 0.2941, 0.1407], ["Cu", "2i", 0.0432, 0.9567, 0.7899], ["C", "2i", 0.1306, 0.902, 0.4038], ["C", "2i", 0.1612, 0.8196, 0.9887], ["C", "2i", 0.2257, 0.3588, 0.3353], ["C", "2i", 0.2307, 0.2157, 0.4032], ["C", "2i", 0.2329, 0.9328, 0.5107], ["C", "2i", 0.2605, 0.8426, 0.0956], ["C", "2i", 0.2932, 0.2738, 0.9243], ["C", "2i", 0.2929, 0.1292, 0.9914], ["C", "2i", 0.3304, 0.2545, 0.5116], ["C", "2i", 0.3304, 0.1122, 0.5669], ["C", "2i", 0.3808, 0.0144, 0.1518], ["C", "2i", 0.3973, 0.1598, 0.0987], ["O", "2i", 0.0762, 0.3005, 0.2397], ["O", "2i", 0.2081, 0.1968, 0.816], ["O", "2i", 0.2273, 0.5091, 0.7386], ["Br", "2i", 0.2271, 0.6371, 0.1621], ["Br", "2i", 0.2318, 0.7337, 0.5832]], "relaxed_in": "r²SCAN+rVV10", "starting_structure": "a measured one from the Crystallography Open Database"}, "ground_state": {"method": "r²SCAN+rVV10", "program": "dft", "energy_above_hull_meV_per_atom": 309, "band_gap_eV": 1.78, "magnetic_order": "antiferromagnetic"}, "run_times": {"this_property": ["HSE06 single point with band energies (64 atoms, 18 k-points, bands at 8 k-points, spin-polarised): 3.8 min on 32 vCPUs (Intel Xeon)."]}}